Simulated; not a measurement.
{"material": "amorphous Ta₀.₈Zn₀.₂O₂.₂ on GaN", "family": "amorphous insulators on GaN and silicon carbide", "design": {"channel": "GaN", "host": "Ta", "guest": "Zn", "share": 0.2, "nitrogen": 0}, "what": "one cell of amorphous Ta₀.₈Zn₀.₂O₂.₂", "formula": "Ta24Zn6O66", "method": "Quenched from the melt with the learned potential PET-MAD, which also gave the vibrations, and relaxed with its cell in r²SCAN (our DFT code). The gap with vibrations is from one snapshot, so its difference from the gap at rest is noisy. A gap is at Γ. It passes over one filled level for every 20 anions, and up to as many empty ones that are spread over fewer than ten atoms. The optical permittivity is from r²SCAN in VASP.", "check_against_measurements": {"summary": "Barriers for holes were compared with 18 photoemission values from three groups, mostly of simple oxides on GaN. A change of insulator within one group's values was 0.63 eV off, against 1.03 eV for predicting no change, but among the metal oxides alone it was hardly better than predicting no change. Barriers for electrons failed the same check (1.6 eV off, no better than no change), and oxynitrides, the interface's own dipole and the other properties are unchecked.", "properties": {"barrier for holes": {"bar": "missed, with an error in a change of 0.63 eV, where 0.5 was allowed and predicting no change gives 1.03", "least_change_taken_as_resolved": "0.65 eV"}}, "failed": {"barrier for electrons": "an error in a change of 1.63 eV, against a bar of 0.50 and 1.60 for predicting no change"}}, "known_limit": "Against 12 measured cases on GaN and SiC, ten of this method's conduction edges were within about 0.8 eV, as often high as low. MgO's was about 3 eV too low, and that of an oxide of Al and Ti 1.5 eV too high. So a change in the barrier for electrons between insulators was no better than predicting none.", "caveats": ["By our own rule, a cell is partly crystallised if its cations' strongest Bragg peak is over half a perfect crystal's. Glassy ones have 0.15 to 0.4 of it, and some lie between.", "The hybrid's gaps of these glasses can miss those of real films by about 2 eV either way. Silica's is 9.9 eV against a measured 8.9 (Afanas'ev and Stesmans, 2000), and MgO's barriers on GaN are 2.3 eV for holes and 0.1 for electrons, against a measured 1.2 and 2.8 (Supardan and colleagues, 2019)."], "quench_ps": 13.8, "partly_crystallised": false, "density_g_cm3": 6.996, "optical_permittivity_zz": 3.95, "gap_ev": {"r2scan": 3.808, "hse06": 4.946, "dielectric_dependent_pbe0": 5.744, "dielectric_dependent_pbe0_with_vibrations": 5.472}, "cations": {"Ta": {"anions_around": 5.792, "median_bond_angstrom": 1.974}, "Zn": {"anions_around": 4.0, "median_bond_angstrom": 1.995}}, "largest_force_left_ev_angstrom": 0.05, "structure_from_learned_potential": {"lattice_angstrom": [[11.123, 0.0, 0.0], [0.0, 11.123, 0.0], [0.0, 0.0, 11.123]], "sites_fractional": [["O", 0.0125, 0.3886, 0.4689], ["O", 0.5686, 0.9691, 0.6224], ["Ta", 0.0915, 0.2374, 0.4656], ["Ta", 0.9997, 0.7312, 0.5697], ["O", 0.8416, 0.4888, 0.8646], ["O", 0.9385, 0.7592, 0.1564], ["O", 0.4224, 0.4087, 0.9543], ["O", 0.1378, 0.6313, 0.6034], ["Ta", 0.988, 0.0111, 0.6404], ["Ta", 0.7107, 0.1477, 0.0873], ["O", 0.8759, 0.6253, 0.537], ["Zn", 0.1603, 0.9517, 0.1104], ["O", 0.7886, 0.3526, 0.3567], ["Ta", 0.5752, 0.6491, 0.3845], ["O", 0.5106, 0.419, 0.7307], ["O", 0.9201, 0.5606, 0.3248], ["Ta", 0.3003, 0.6034, 0.5273], ["O", 0.6935, 0.6125, 0.2362], ["O", 0.267, 0.3107, 0.8166], ["O", 0.8321, 0.3938, 0.6215], ["Zn", 0.099, 0.2727, 0.7542], ["O", 0.8141, 0.0488, 0.6698], ["O", 0.232, 0.5411, 0.3892], ["Ta", 0.5337, 0.8593, 0.1493], ["Zn", 0.6153, 0.6068, 0.0656], ["O", 0.0533, 0.7966, 0.4264], ["Ta", 0.4161, 0.0751, 0.0022], ["O", 0.4623, 0.3088, 0.3261], ["O", 0.4313, 0.1998, 0.64], ["O", 0.3176, 0.2037, 0.0416], ["O", 0.9741, 0.6632, 0.752], ["O", 0.0908, 0.3193, 0.0025], ["Ta", 0.3542, 0.3461, 0.6689], ["Ta", 0.935, 0.3743, 0.9515], ["Zn", 0.6119, 0.372, 0.3579], ["O", 0.5702, 0.0312, 0.0913], ["O", 0.0325, 0.0028, 0.8012], ["Ta", 0.3301, 0.4048, 0.3229], ["O", 0.8539, 0.827, 0.877], ["O", 0.7407, 0.0067, 0.4165], ["Zn", 0.9467, 0.0865, 0.9305], ["Ta", 0.8498, 0.8668, 0.041], ["Ta", 0.7867, 0.1668, 0.3503], ["Ta", 0.7116, 0.919, 0.553], ["O", 0.3339, 0.993, 0.506], ["O", 0.2132, 0.2762, 0.3573], ["O", 0.3716, 0.427, 0.5154], ["O", 0.0943, 0.0475, 0.4946], ["O", 0.6742, 0.7729, 0.4857], ["O", 0.1984, 0.9414, 0.2756], ["O", 0.2866, 0.7628, 0.4676], ["O", 0.1944, 0.2873, 0.5991], ["O", 0.3514, 0.8698, 0.7339], ["O", 0.562, 0.2167, 0.9913], ["Ta", 0.8619, 0.6119, 0.1789], ["Ta", 0.2606, 0.3706, 0.9991], ["O", 0.3834, 0.9379, 0.1122], ["O", 0.7235, 0.2065, 0.522], ["Zn", 0.5964, 0.5482, 0.6384], ["O", 0.6701, 0.5149, 0.4682], ["O", 0.9308, 0.4898, 0.0855], ["O", 0.8197, 0.0782, 0.2038], ["O", 0.4654, 0.5449, 0.3135], ["O", 0.6914, 0.6516, 0.739], ["O", 0.5181, 0.7939, 0.3044], ["O", 0.108, 0.8714, 0.6382], ["O", 0.2373, 0.0638, 0.7155], ["O", 0.7077, 0.8597, 0.1378], ["O", 0.4765, 0.6394, 0.5351], ["O", 0.8152, 0.2742, 0.0301], ["O", 0.2821, 0.4209, 0.1614], ["O", 0.659, 0.2192, 0.2397], ["O", 0.9531, 0.182, 0.3703], ["O", 0.9337, 0.2346, 0.8335], ["O", 0.7851, 0.0292, 0.9808], ["Ta", 0.8226, 0.6555, 0.8364], ["Ta", 0.8612, 0.4673, 0.4656], ["O", 0.9976, 0.9624, 0.0499], ["O", 0.2419, 0.9832, 0.9543], ["O", 0.1653, 0.7475, 0.8479], ["Ta", 0.1471, 0.5819, 0.7922], ["O", 0.6843, 0.2648, 0.7859], ["Ta", 0.3992, 0.0274, 0.6613], ["Ta", 0.1984, 0.9075, 0.4338], ["O", 0.4499, 0.0559, 0.8429], ["Ta", 0.7989, 0.233, 0.6704], ["O", 0.2918, 0.5297, 0.7012], ["O", 0.6491, 0.4644, 0.9858], ["O", 0.2142, 0.5289, 0.9388], ["O", 0.5091, 0.7329, 0.0488], ["Ta", 0.5707, 0.3585, 0.893], ["O", 0.0497, 0.4421, 0.8021], ["O", 0.981, 0.1894, 0.6196], ["O", 0.7822, 0.6726, 0.0126], ["Ta", 0.204, 0.91, 0.8046], ["O", 0.884, 0.8658, 0.5978]]}, "structure_after_r2scan": {"lattice_angstrom": [[11.106, -0.213, 0.019], [-0.213, 11.205, 0.063], [0.019, 0.063, 11.05]], "sites_fractional": [["O", 0.0142, 0.3879, 0.4686], ["O", 0.5684, 0.9678, 0.6201], ["Ta", 0.0904, 0.2366, 0.465], ["Ta", 0.9983, 0.7291, 0.5757], ["O", 0.8322, 0.4891, 0.862], ["O", 0.9412, 0.7645, 0.1551], ["O", 0.4206, 0.3999, 0.9482], ["O", 0.1374, 0.6327, 0.6048], ["Ta", 0.9869, 0.0098, 0.643], ["Ta", 0.7119, 0.1444, 0.0864], ["O", 0.8784, 0.6171, 0.5388], ["Zn", 0.1647, 0.9534, 0.112], ["O", 0.7864, 0.3468, 0.3593], ["Ta", 0.581, 0.6483, 0.3822], ["O", 0.5118, 0.4215, 0.7314], ["O", 0.9202, 0.5579, 0.3212], ["Ta", 0.2991, 0.6064, 0.5253], ["O", 0.6979, 0.6164, 0.2382], ["O", 0.2573, 0.3105, 0.8146], ["O", 0.8295, 0.3842, 0.6195], ["Zn", 0.0901, 0.2822, 0.7495], ["O", 0.8118, 0.0413, 0.673], ["O", 0.2345, 0.543, 0.3854], ["Ta", 0.5327, 0.8574, 0.146], ["Zn", 0.611, 0.6086, 0.0707], ["O", 0.0535, 0.7954, 0.4303], ["Ta", 0.4168, 0.0758, 0.0017], ["O", 0.4613, 0.3137, 0.3251], ["O", 0.4313, 0.2058, 0.6394], ["O", 0.3132, 0.1994, 0.0406], ["O", 0.9742, 0.6664, 0.7567], ["O", 0.084, 0.3162, 0.0013], ["Ta", 0.3551, 0.3489, 0.6698], ["Ta", 0.9313, 0.38, 0.9491], ["Zn", 0.6135, 0.3637, 0.3666], ["O", 0.5739, 0.0255, 0.0787], ["O", 0.0371, 0.0096, 0.8023], ["Ta", 0.332, 0.409, 0.3209], ["O", 0.8572, 0.8291, 0.8778], ["O", 0.7441, 0.9982, 0.4153], ["Zn", 0.9565, 0.0951, 0.9318], ["Ta", 0.8532, 0.8725, 0.0403], ["Ta", 0.784, 0.1609, 0.3522], ["Ta", 0.7121, 0.9161, 0.5568], ["O", 0.3373, 0.9977, 0.5042], ["O", 0.2115, 0.2787, 0.3552], ["O", 0.3679, 0.4276, 0.5148], ["O", 0.0942, 0.0476, 0.4962], ["O", 0.6756, 0.7685, 0.4909], ["O", 0.1978, 0.9447, 0.2785], ["O", 0.2865, 0.7667, 0.4693], ["O", 0.192, 0.2877, 0.5987], ["O", 0.3546, 0.8739, 0.7344], ["O", 0.558, 0.2186, 0.9987], ["Ta", 0.8655, 0.6149, 0.1757], ["Ta", 0.2576, 0.3613, 0.9977], ["O", 0.3846, 0.9383, 0.1172], ["O", 0.7193, 0.1952, 0.5234], ["Zn", 0.5961, 0.552, 0.6363], ["O", 0.6694, 0.5126, 0.4667], ["O", 0.9355, 0.4982, 0.0776], ["O", 0.8241, 0.0824, 0.201], ["O", 0.4658, 0.5478, 0.3096], ["O", 0.6907, 0.6564, 0.7396], ["O", 0.5254, 0.7928, 0.3034], ["O", 0.1079, 0.8732, 0.642], ["O", 0.2445, 0.0622, 0.7149], ["O", 0.7084, 0.8613, 0.1329], ["O", 0.4759, 0.6386, 0.5319], ["O", 0.8075, 0.281, 0.028], ["O", 0.2825, 0.419, 0.1577], ["O", 0.6548, 0.2047, 0.2428], ["O", 0.9509, 0.1833, 0.3703], ["O", 0.9255, 0.2384, 0.8308], ["O", 0.7923, 0.0337, 0.979], ["Ta", 0.8204, 0.6564, 0.8384], ["Ta", 0.8649, 0.4617, 0.4646], ["O", 0.0026, 0.9703, 0.0514], ["O", 0.2462, 0.981, 0.9548], ["O", 0.1711, 0.7458, 0.8492], ["Ta", 0.1518, 0.5832, 0.7945], ["O", 0.6776, 0.2606, 0.7862], ["Ta", 0.4044, 0.0325, 0.6584], ["Ta", 0.1985, 0.9089, 0.4371], ["O", 0.4529, 0.0603, 0.8423], ["Ta", 0.7942, 0.2258, 0.6739], ["O", 0.292, 0.531, 0.6999], ["O", 0.6435, 0.4653, 0.9963], ["O", 0.2177, 0.523, 0.9371], ["O", 0.5056, 0.7312, 0.0474], ["Ta", 0.5724, 0.3587, 0.8972], ["O", 0.043, 0.447, 0.8028], ["O", 0.9766, 0.1857, 0.6189], ["O", 0.7803, 0.6709, 0.0139], ["Ta", 0.2073, 0.9106, 0.8025], ["O", 0.8842, 0.8624, 0.5992]]}, "run_times": ["r²SCAN and HSE06 on the channel's crystal in our DFT code (4 atoms): 11 s on 16 vCPUs (Intel Xeon).", "melt, quench and vibrations of the glass with PET-MAD, 6 runs (96 atoms): 1,755 to 1,874 s each on 4 vCPUs (AMD EPYC).", "r²SCAN relaxation of the glass in our DFT code, 6 runs (96 atoms): 202 to 1,377 s each on 16 vCPUs (Intel Xeon).", "levels of the glass in our DFT code, once with HSE06 and twice with dielectric-dependent PBE0, 6 runs (96 atoms): 264 to 570 s each on 16 vCPUs (Intel Xeon).", "melt and quench of the insulator on the channel with PET-MAD, 10 runs (289 atoms): 1,245 to 1,993 s each on 16 vCPUs (AMD EPYC).", "r²SCAN relaxation of the stack in our DFT code, 10 runs (379 atoms): 379 to 1,254 s each on 16 vCPUs (Intel Xeon)."]}